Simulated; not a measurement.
{"formula": "Mg2SiO4", "space_group": "Imma", "property": "point defect", "of": {"defect": "interstitial Mg"}, "method": {"name": "r²SCAN supercell at one k-point, searched from several starting structures in PBEsol, corrected for its size, and set against HSE06's band edges", "program": "VASP 6.6.1, with our DFT code for the band edges and the permittivity, and pydefect 0.10.1 for the correction", "known_error": "This sort of defect wasn't checked systematically, but donors' levels deeper than 0.1 eV were 0.4 eV from measured ones on average, and anion vacancies' 0.6 eV; formation energies were 0.5 eV off for Schottky and Frenkel pairs, nearly all in halides, and a like calculation of neutral oxygen vacancies was 0.8 eV off."}, "notes": ["Charges from +2 to 0 were calculated, in a supercell of 112 atoms whose images lie 10.0 Å apart. There, at one mean-value k-point, away from Γ, VASP relaxed seven defect structures with PBEsol, and then, with r²SCAN, the best at each charge that the defect held. A relaxation stops, often at its first step in the second functional, once it is predicted to gain under 4 meV more in the first or 8 meV in the second, and that gain is counted. One that runs out of steps may have up to 50 meV left. The size correction (after Kumagai and Oba) uses a static permittivity of 7.4 to 7.9 by axis.", "Only its likeliest places were calculated, so a lower one may have been missed. Only the nearest neighbours are listed, so longer bonds may be left out. HSE06 often makes so wide a gap too narrow, by a few tenths of an eV or, in the widest, by over 2 eV, so levels may lie further from one edge or both than is given, and one just inside the true gap may be missed. The edges' error also passes into the formation energies of charged states, and of those with a shallow or localised carrier.", "The remaining notes are on the crystal's structure and ground state.", "The measured crystal that matches it was made under high pressure, and may be only metastable at normal pressure.", "A real form can lie above another if it is made at high pressure or temperature. DFT can also misrank two forms, as r²SCAN puts rutile above anatase, and hcp Co above bcc.", "The gap in r²SCAN is typically 20 to 30% too narrow, by our tests."], "caution": "Some of these results are doubtful; see the notes after them.", "values": {"host_band_gap_eV": 6.63, "stable_charges": [2, 0], "further_charges_may_be_stable": true, "transition_levels": [{"charges": "+2/0", "above_valence_band_eV": 5.3, "below_conduction_band_eV": 1.33}], "formation_energy_with_fermi_level_at_valence_band_top_eV": {"+2": -3.8, "+1": 1.72, "0": 6.79}, "formation_energy_with_fermi_level_in_mid_gap_eV": 2.83, "growth_for_these_energies": {"favours_the_defect": "most", "chemical_potentials_from_elements_at_0_K_eV": {"Mg": -1.35}, "in_equilibrium_with": ["the phases into which the crystal would decompose, in its place", "elemental Si", "solid Mg₁₄Si₅O₂₄"]}, "opposite_growth": {"chemical_potentials_from_elements_at_0_K_eV": {"Mg": -4.92}, "in_equilibrium_with": ["the phases into which the crystal would decompose, in its place", "O₂ gas at 1000 K and 1 bar", "solid MgSiO₃ from the Materials Project"], "adds_to_formation_energy_eV": 3.56}, "capture_of_a_carrier": {"charge_before": 0, "captures": "hole", "zero_phonon_line_eV": 5.07, "relaxation_energy_eV": 2.27, "mean_phonon_energy_meV": 76, "huang_rhys_factor": 29.8, "classical_barrier_to_nonradiative_capture_eV": 0.87, "emission_peak_if_radiative_eV": 2.8, "emission_width_at_300_K_eV": 1.03}}, "structure": {"cell": {"a": 5.7, "b": 11.439, "c": 8.248}, "sites": [["Mg", "4a", 0, 0, 0], ["Mg", "4e", 0, 0.25, 0.0289], ["Mg", "8g", 0.25, 0.6275, 0.25], ["Si", "8h", 0, 0.1198, 0.3831], ["O", "4e", 0, 0.25, 0.2828], ["O", "4e", 0, 0.25, 0.7826], ["O", "8h", 0, 0.0098, 0.2553], ["O", "16j", 0.239, 0.1227, 0.4926]], "relaxed_in": "r²SCAN", "starting_structure": "a measured one from the Crystallography Open Database"}, "ground_state": {"method": "r²SCAN", "program": "our DFT code", "energy_above_hull_meV_per_atom": 38, "magnetic_order": "none"}, "notes_on_the_results": {"notes": ["Aligned by the mean electrostatic potential, HSE06's valence-band top lies 0.90 eV below r²SCAN's, and its conduction-band bottom 0.18 eV above r²SCAN's, whose gap is 5.56 eV with the supercell's settings. Unless it is said below, a deep level stays put while those edges move, so its depth changes by that edge's shift.", "The level (+2/0) takes more than one electron at once (negative U), and there the charge +1 lies 0.22 eV higher.", "At a charge of +2, it has 5 O at 1.82 to 2.03 Å. At a charge of 0, it has 5 O at 1.88 to 2.17 Å.", "Lower forms of this crystal don't count as competing phases. So where a listed phase is only such a form with defects in it, as judged by its atoms' distances to their neighbours, its energy is raised by this crystal's height above that form. These energies put the crystal 11 meV per atom above its competing phases of other formulas, which is within the functional's error, so it is taken as level with them, which narrows the chemical potentials' range or fixes them. From its element at 0 K, whatever else that would form, it costs 1.35 eV less.", "At a charge of 0 the defect can capture a hole from the valence-band top, which frees 5.07 eV. The atoms then move, by 3.3 amu^½ Å in mass-weighted distance, and give 2.27 eV to phonons, so the emission peaks at 2.80 eV. Of that relaxation, 0.34 eV is the correction for the cell's size, mostly for the ions' polarisation beyond it. The motion and its forces are only those within the cell. By the forces that set off that motion, the phonons' mean energy is 76 meV, and so the Huang–Rhys factor is 30. That makes the band 0.98 eV wide at half its height in the cold, and 1.03 eV at 300 K. The two states' parabolas cross 0.87 eV up, which is the classical barrier to capture without light. Any error in HSE06's gap passes into these energies. This capture is at the level (+1/0), 5.07 eV above the valence-band top and 1.56 eV below the conduction-band bottom. That isn't among the levels above, since the state at a charge of +1 misses being stable by 0.22 eV where it comes nearest. In that state, with one unpaired electron and 55% of the atoms' spin on one Si and one O, it has 5 O at 1.86 to 2.08 Å. Stiff modes rule the phonons' mean energy, so the Huang–Rhys factor is a lower bound. The hole is taken from its band's edge, though by this method it first traps itself in this crystal, by 1.04 eV, which would lower the zero-phonon line by as much. In our tests in GaN, this method's emission peaks were 0.15 to 0.9 eV too low.", "No run was made at a negative charge, since the search stops where PBEsol shows no level of the defect's own for more electrons, so such a state isn't ruled out.", "O₂ is taken as no richer than at 1000 K and 1 bar, and all else is at 0 K. With the Fermi level less than 1.90 eV above the valence-band top its energy is below zero, so it would form until it had pushed the Fermi level back.", "The remaining notes are on the crystal's structure and ground state.", "The crystal lies 38 meV per atom above another structure of this formula, a measured one (COD 9014297) in space group Pnma."]}, "run_times": {"this_property": ["Our DFT code, r²SCAN single point (28 atoms, 32 k-points): 9 s on 4 vCPUs (Intel Xeon 6975P-C).", "Our DFT code, HSE06 single point (28 atoms, 32 k-points): 71 s on 16 vCPUs (AMD EPYC).", "Our DFT code, r²SCAN single point with band energies (28 atoms, 75 k-points, bands at 4 k-points): 12 s on 4 vCPUs (Intel Xeon 6975P-C).", "Our DFT code, r²SCAN DFPT Γ-point phonons, permittivity and Born charges with their ground state (28 atoms, 32 k-points, further k-points of its own for the field's response): 82 s on 4 vCPUs (AMD EPYC 9R05).", "pydefect, finite-size charge corrections, 9 runs: 2 s each on 4 vCPUs (Intel Xeon), summing to 18 s.", "Its runs, timed or not, include those on the perfect crystal, and any on an element, but not those behind its hull of competing phases."]}}